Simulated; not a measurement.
{"formula": "KNiCl3", "space_group": "P6_3/mmc", "property": "magnetic ordering temperature, exchange couplings and magnons", "method": {"name": "r²SCAN+U (U = 2.4 eV on Ni) fit to collinear orders' energies, with a classical Monte Carlo", "program": "The DFT code and UppASD 6.0.2", "known_error": "On oxides and fluorides with a U it was mostly too low, and came within a quarter of the measured ordering temperature for 7 of 9 in our first test but only 1 of 11 in a second, where it gave 0.1 to 2 times the measured one, and it was far too high for a ferromagnetic iodide."}, "notes": ["These values belong to the calculated collinear order, which may well not be the real one, and another order would have others.", "The couplings are from the energies of collinear orders, with the relaxed crystal held. 11 runs were made, in cells of up to 20 atoms. The k-meshes have 24 to 64 points.", "The model leaves out anisotropy, which can hold a collinear order against a small gain.", "The Curie–Weiss temperature is much rougher than an ordering temperature, and can have the wrong sign where couplings compete.", "A coupling's neighbours are the number of such pairs that an atom of its first site has, on average.", "With the same couplings, quantum spins S would have mean-field and Curie–Weiss temperatures (S + 1)/S times as large as these classical ones.", "With a U the couplings and magnons may still be too strong. Classical spins order too low, which can hide that in the temperature.", "The remaining notes are on the crystal's structure and ground state.", "In our tests on five chlorides and bromides, the gap in r²SCAN with a U was up to 1.5 eV too narrow.", "r²SCAN+U can choose the wrong magnetic order, or give one to a crystal that really has none."], "caution": "Some of these results are doubtful; see the notes after them.", "structure": {"cell": {"a": 6.862, "c": 5.902}, "sites": [["K", "2c", "1/3", "2/3", 0.25], ["Ni", "2a", 0, 0, 0], ["Cl", "6h", 0.8396, 0.6792, 0.25]], "relaxed_in": "r²SCAN+U (U = 2.4 eV on Ni)", "starting_structure": "a calculated one from the Alexandria database"}, "values": {"neel_temperature_K": null, "mean_field_temperature_K": null, "curie_weiss_temperature_K": -29, "model_keeps_the_order": false, "magnon_bandwidth_meV": null, "mean_spins_with_what_they_induce_μB": {"Ni": 2.0}, "chief_couplings": [{"pair": "Ni–Ni", "distance_Å": 2.95, "neighbours": 2, "spins": "opposed", "J_meV": -2.47}, {"pair": "Ni–Ni", "distance_Å": 5.9, "neighbours": 2, "spins": "parallel", "J_meV": 0.08}, {"pair": "Ni–Ni", "distance_Å": 6.86, "neighbours": 6, "spins": "67% opposed", "J_meV": -0.44}, {"pair": "Ni–Ni", "distance_Å": 7.47, "neighbours": 12, "spins": "33% opposed", "J_meV": -0.02}]}, "ground_state": {"method": "r²SCAN+U", "program": "dft", "energy_above_hull_meV_per_atom": 0, "magnetic_order": "antiferromagnetic"}, "notes_on_the_results": {"notes": ["They are fitted to E = −Σ J e·e over pairs of unit vectors, so a positive J favours parallel spins. There are 4 couplings, out to 7.5 Å, which take in those of longer bonds. The fit misses the energies by 0.01 meV per spin, where those energies span 6.8 meV per spin.", "All of one atom's couplings add up to: Ni +5.91 meV. In such a sum each counts as positive where it favours this order. In the model, parallel spins lie 6.8 meV per spin above this order, with the structure held.", "Cooled in UppASD, the model ends in a spiral or canted state, 0.21 meV per spin below this order. That gain is 6.5% of the cooled state's energy. In that state the Ni–Ni pairs at 6.86 Å that are parallel in this order have a mean cosine of −0.50, and the Ni–Ni pairs at 6.86 Å that are opposed in this order have a mean cosine of −0.50.", "In a classical Monte Carlo (UppASD) the cooled state orders at 11 K, against 24 K in mean field. Since that state isn't the collinear order that was calculated, neither of its temperatures is given as a value."]}, "run_times": {"this_property": ["r²SCAN+U single point, 11 runs (spin-polarised): from 17 s (10 atoms, 4×4×4 k-mesh) to 37 s (20 atoms, 32 k-points) on 4 vCPUs (Intel Xeon), summing to 5.4 min.", "UppASD, classical Heisenberg Monte Carlo temperature scan with the model's ground state (4 spins and 44 couplings per cell, supercells of some thousands of spins): 51 s on 16 vCPUs (AMD EPYC).", "Together these used 35 vCPU-minutes."]}}